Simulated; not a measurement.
{"material": "TaIr₃ on CdTe(001)", "family": "metallic compounds on III–V and II–VI semiconductors", "design": {"semiconductor": "CdTe", "face": "(001)", "contact": "TaIr3"}, "name": "TaIr₃ on CdTe(001)", "semiconductor": "CdTe", "semiconductor_face": "(001)", "contact": "TaIr3", "contact_structure": "relaxed from COD 1538001", "contact_space_group": "Pm-3m", "spin": "none, so any magnetic order is left out", "terminating_element": null, "segregated_element": null, "method": "Periodic cells of alternating semiconductor and contact, each with two interfaces and its own orientation of the contact, which takes the strain. The learned potential PET-MAD chose each cell's endings and arrangement. Our DFT code then relaxed all but the semiconductor's middle in r²SCAN (PAW, 480 eV). A barrier joins r²SCAN's Fermi level to the bulk's HSE06 band edges through the electrostatic potential in that middle, with spin–orbit coupling in the valence edge. It and the interface energy are means of the cell's two interfaces. The interface energy is against the bulk semiconductor and the strained contact, whose strain energy is the learned potential's, at the chemical potentials given, which are in the middle of any range that is left free, and against the pure element for any added atoms. That with no reservoir has each cell at the potentials that favour it least, of those that the two crystals allow. A relaxation has settled once its forces are under 0.12 eV/Å and the next step promises under 0.03 eV, or once they are under 0.35 eV/Å and two steps have gained under 0.03 eV.", "check_against_measurements": {"summary": "This method failed its comparison with measurements on such contacts. Against 47 published barriers of cleanly laid contacts on III–V crystals, nearly all pure metals and two on an antimony-covered face, it was 0.30 eV off (root mean square), and 0.19 eV too low on average. The difference between two contacts on one crystal was 0.22 eV off, which is worse than the 0.17 eV of predicting none, though the difference between two semiconductors under one metal did beat that. These compounds, the ordered alloys and interface energies are unchecked. So these values are this method's, and aren't known to be a real contact's.", "properties": {}}, "notes": ["with one cell, the barrier is that of the arrangement found, and another search could give a different one", "every interface is clean and at 0 K; the search lets the outer 3 to 4 Å of each crystal mix, which for a reactive metal can take up most or all of the contact, as that may be only 11 Å thick", "the search is short and can miss the lowest arrangement, and the barriers have no image lowering or band bending", "the k-mesh is shifted to leave out the zone's centre, so states at a band's very edge aren't sampled; a negative barrier means that the Fermi level lies in the band, and its size is rough", "VASP supplied the band edges' small steps from the k-mesh to the true extrema, and the spin–orbit shift", "the comparison with measurements above has no II–VI crystal; in a separate one, electron barriers on ZnS, ZnTe and CdTe were nearly 0.4 eV too low"], "caution": "Some of these results are doubtful; see the notes after them.", "electron_barrier_eV": 0.59, "hole_barrier_eV": 0.65, "hse06_band_gap_eV": 1.24, "interface_energy_J_per_m2": 1.62, "interface_energy_with_no_reservoir_J_per_m2": 2.18, "values_are": "means over the cells", "cells_without_a_result": 0, "barrier_standard_error_eV": 0.14, "barrier_standard_error_is": "from the 0.14 eV by which such a contact's cells usually scatter", "chemical_potentials_against_the_elements_eV": {"Cd": -0.57, "Te": -0.57, "Ta": -1.5, "Ir": -0.5}, "cells": [{"contact_face": "(110)", "contact_strains_percent": [4.7, -4.3], "area_angstrom2": 107.6, "formula": "Cd35Ir67Ta20Te42", "electron_barrier_eV": 0.59, "hole_barrier_eV": 0.65, "interface_energy_J_per_m2": 1.62, "k_mesh": [4, 2, 1], "largest_force_eV_per_angstrom": 0.042, "relaxation_settled": true, "thickest_mixed_layer_angstrom": 0.0, "contact_atoms": 87, "contact_atoms_over_3.6_angstrom_from_the_semiconductors": 53, "structure_from_the_learned_potential": {"lattice_angstrom": [[4.639, 4.639, 0.0], [-13.917, 9.278, 0.0], [3.286, -5.972, 36.578]], "species": ["Ir", "Ir", "Ir", "Ir", "Ir", "Ir", "Ir", "Ir", "Ir", "Ir", "Ta", "Ir", "Ir", "Ir", "Ir", "Ta", "Ir", "Ta", "Ta", "Ta", "Ir", "Ir", "Ir", "Ir", "Ir", "Ir", "Ir", "Ir", "Ir", "Ir", "Te", "Te", "Te", "Cd", "Cd", "Te", "Te", "Te", "Cd", "Cd", "Cd", "Te", "Te", "Te", "Te", "Te", "Cd", "Cd", "Cd", "Cd", "Cd", "Te", "Te", "Te", "Te", "Te", "Cd", "Cd", "Cd", "Cd", "Cd", "Te", "Te", "Te", "Te", "Te", "Cd", "Cd", "Cd", "Cd", "Cd", "Te", "Te", "Te", "Te", "Te", "Cd", "Cd", "Cd", "Cd", "Cd", "Te", "Te", "Te", "Te", "Te", "Cd", "Cd", "Cd", "Cd", "Cd", "Te", "Te", "Te", "Te", "Te", "Cd", "Cd", "Cd", "Cd", "Cd", "Te", "Te", "Te", "Te", "Te", "Te", "Ir", "Ir", "Ir", "Ir", "Ir", "Ir", "Ir", "Ir", "Ir", "Ir", "Ir", "Ta", "Ir", "Ta", "Ta", "Ta", "Ta", "Ir", "Ir", "Ir", "Ir", "Ir", "Ir", "Ir", "Ir", "Ir", "Ir", "Ir", "Ir", "Ir", "Ir", "Ir", "Ta", "Ta", "Ta", "Ta", "Ta", "Ir", "Ir", "Ir", "Ir", "Ir", "Ir", "Ir", "Ir", "Ir", "Ir", "Ir", "Ir", "Ir", "Ir", "Ir", "Ta", "Ta", "Ta", "Ta", "Ta"], "cartesian_positions_angstrom": [[-5.774, 4.524, -15.838], [-5.304, 7.285, -15.815], [-4.858, 10.081, -15.782], [-2.089, 3.571, -15.783], [-12.768, 9.154, -15.753], [-9.039, 8.228, -15.764], [-1.601, 6.359, -15.796], [2.079, 5.448, -15.768], [1.608, 2.657, -15.755], [-8.593, 11.009, -15.741], [-3.197, 8.227, -14.428], [-7.389, 6.386, -14.418], [-0.01, 4.512, -14.405], [-6.502, 11.931, -14.371], [-3.708, 5.434, -14.418], [-10.7, 10.102, -14.338], [-10.199, 12.846, -14.354], [-6.936, 9.152, -14.316], [-0.484, 1.732, -14.301], [0.451, 7.309, -14.316], [-4.844, 10.101, -13.062], [-9.013, 8.156, -13.055], [-5.265, 7.258, -13.075], [-5.827, 4.495, -13.081], [2.065, 5.476, -13.03], [-2.109, 3.592, -13.04], [1.576, 2.738, -13.02], [-1.634, 6.331, -13.021], [-12.747, 9.188, -12.99], [-8.598, 11.01, -12.97], [-3.29, 8.479, -11.52], [-10.552, 9.643, -11.455], [-7.156, 7.548, -11.287], [-0.428, 1.786, -11.249], [0.349, 7.318, -11.256], [-6.663, 10.414, -11.228], [-2.302, 4.982, -10.834], [2.024, 4.112, -10.81], [-8.973, 12.668, -10.646], [-0.174, 4.566, -8.916], [-4.648, 9.29, -8.461], [0.001, 7.242, -8.28], [-0.061, 1.898, -8.255], [-9.274, 7.286, -8.169], [-9.196, 11.3, -8.216], [-4.697, 6.641, -8.183], [-6.981, 11.633, -6.56], [-2.38, 6.967, -6.57], [-6.981, 6.971, -6.521], [2.415, 2.308, -6.643], [-2.35, 2.306, -6.57], [-11.598, 9.278, -4.92], [-2.32, 9.278, -4.92], [-6.959, 9.278, -4.92], [2.32, 4.639, -4.92], [-2.32, 4.639, -4.92], [-4.639, 9.278, -3.28], [0.0, 4.639, -3.28], [-4.639, 4.639, -3.28], [-9.278, 9.278, -3.28], [0.0, 0.0, -3.28], [-9.278, 6.959, -1.64], [0.0, 6.959, -1.64], [-4.639, 6.959, -1.64], [-9.278, 11.598, -1.64], [0.0, 2.32, -1.64], [-2.32, 6.959, 0.0], [2.32, 2.32, 0.0], [-2.32, 2.32, 0.0], [-6.959, 6.959, 0.0], [-6.959, 11.598, 0.0], [-2.32, 9.278, 1.64], [2.32, 4.639, 1.64], [-2.32, 4.639, 1.64], [-6.959, 9.278, 1.64], [-11.598, 9.278, 1.64], [0.0, 4.639, 3.28], [-9.278, 9.278, 3.28], [0.0, 0.0, 3.28], [-4.639, 4.639, 3.28], [-4.639, 9.278, 3.28], [0.0, 6.959, 4.92], [-9.278, 11.598, 4.92], [0.0, 2.32, 4.92], [-4.639, 6.959, 4.92], [-9.278, 6.959, 4.92], [2.312, 2.547, 6.49], [-6.948, 6.837, 6.594], [-6.934, 11.699, 6.544], [-2.332, 2.453, 6.487], [-2.336, 6.667, 6.675], [-11.318, 9.493, 8.076], [1.9, 4.812, 8.15], [-6.818, 9.325, 8.139], [-6.948, 4.445, 8.209], [-2.242, 4.383, 8.503], [-0.046, 0.343, 8.598], [-4.559, 9.194, 10.042], [-4.866, 3.676, 10.157], [-8.682, 9.897, 10.149], [-0.002, 4.946, 10.719], [-9.787, 12.616, 10.888], [-10.497, 7.371, 11.003], [-3.313, 6.39, 11.037], [-6.872, 6.838, 11.069], [-12.131, 10.454, 12.221], [-2.057, 1.909, 12.303], [-1.134, 6.894, 12.469], [-5.222, 5.072, 12.549], [2.018, 3.767, 12.477], [-8.017, 11.471, 12.525], [-8.947, 5.875, 12.568], [-4.851, 7.89, 12.583], [-8.542, 8.652, 12.568], [0.045, 2.249, 13.85], [-3.708, 3.25, 13.899], [-10.102, 10.46, 13.892], [-2.707, 8.764, 13.915], [0.316, 5.132, 13.869], [-6.459, 9.649, 13.908], [-3.189, 6.02, 13.917], [-9.613, 13.283, 13.857], [-10.583, 7.703, 13.916], [-6.896, 6.876, 13.964], [2.147, 3.208, 15.201], [-8.109, 11.55, 15.264], [-1.584, 4.094, 15.276], [-2.066, 1.358, 15.258], [-1.107, 6.931, 15.299], [-4.797, 7.803, 15.312], [-9.008, 5.955, 15.308], [-5.269, 5.037, 15.328], [-8.527, 8.732, 15.32], [-12.254, 9.685, 15.276], [-9.707, 13.401, 16.6], [-10.632, 7.809, 16.644], [0.51, 5.035, 16.614], [-3.189, 5.975, 16.669], [-6.912, 6.894, 16.686], [-10.169, 10.614, 16.641], [-6.445, 9.659, 16.663], [0.05, 2.258, 16.603], [-3.669, 3.186, 16.67], [-2.73, 8.752, 16.667], [-8.075, 11.515, 18.022], [-9.001, 5.958, 18.056], [2.136, 3.177, 17.994], [-1.574, 4.114, 18.038], [-5.284, 5.04, 18.072], [-8.55, 8.745, 18.049], [-4.831, 7.823, 18.066], [-12.255, 9.662, 18.014], [-2.037, 1.318, 18.007], [-1.11, 6.894, 18.057], [-10.161, 10.598, 19.413], [-6.458, 9.668, 19.441], [0.051, 2.262, 19.395], [-3.663, 3.186, 19.462], [-2.744, 8.745, 19.453], [-10.631, 7.812, 19.466], [-6.932, 6.898, 19.501], [-9.679, 13.377, 19.44], [0.513, 5.048, 19.454], [-3.211, 5.973, 19.497]]}, "structure_relaxed_in_r2scan": {"lattice_angstrom": [[4.639, 4.639, 0.0], [-13.917, 9.278, 0.0], [3.292, -5.973, 36.59]], "species": ["Ir", "Ir", "Ir", "Ir", "Ir", "Ir", "Ir", "Ir", "Ir", "Ir", "Ta", "Ir", "Ir", "Ir", "Ir", "Ta", "Ir", "Ta", "Ta", "Ta", "Ir", "Ir", "Ir", "Ir", "Ir", "Ir", "Ir", "Ir", "Ir", "Ir", "Te", "Te", "Te", "Cd", "Cd", "Te", "Te", "Te", "Cd", "Cd", "Cd", "Te", "Te", "Te", "Te", "Te", "Cd", "Cd", "Cd", "Cd", "Cd", "Te", "Te", "Te", "Te", "Te", "Cd", "Cd", "Cd", "Cd", "Cd", "Te", "Te", "Te", "Te", "Te", "Cd", "Cd", "Cd", "Cd", "Cd", "Te", "Te", "Te", "Te", "Te", "Cd", "Cd", "Cd", "Cd", "Cd", "Te", "Te", "Te", "Te", "Te", "Cd", "Cd", "Cd", "Cd", "Cd", "Te", "Te", "Te", "Te", "Te", "Cd", "Cd", "Cd", "Cd", "Cd", "Te", "Te", "Te", "Te", "Te", "Te", "Ir", "Ir", "Ir", "Ir", "Ir", "Ir", "Ir", "Ir", "Ir", "Ir", "Ir", "Ta", "Ir", "Ta", "Ta", "Ta", "Ta", "Ir", "Ir", "Ir", "Ir", "Ir", "Ir", "Ir", "Ir", "Ir", "Ir", "Ir", "Ir", "Ir", "Ir", "Ir", "Ta", "Ta", "Ta", "Ta", "Ta", "Ir", "Ir", "Ir", "Ir", "Ir", "Ir", "Ir", "Ir", "Ir", "Ir", "Ir", "Ir", "Ir", "Ir", "Ir", "Ta", "Ta", "Ta", "Ta", "Ta"], "cartesian_positions_angstrom": [[-5.748, 4.493, -15.839], [-5.298, 7.286, -15.827], [-4.844, 10.07, -15.797], [-2.084, 3.574, -15.792], [-12.776, 9.159, -15.773], [-9.042, 8.242, -15.776], [-1.594, 6.363, -15.803], [2.08, 5.455, -15.776], [1.6, 2.661, -15.771], [-8.59, 11.006, -15.749], [-3.202, 8.22, -14.464], [-7.389, 6.4, -14.451], [-0.01, 4.516, -14.411], [-6.511, 11.941, -14.393], [-3.702, 5.445, -14.442], [-10.702, 10.096, -14.372], [-10.208, 12.851, -14.364], [-6.936, 9.16, -14.336], [-0.473, 1.726, -14.32], [0.463, 7.3, -14.341], [-4.849, 10.111, -13.064], [-8.997, 8.129, -13.068], [-5.288, 7.237, -13.087], [-5.826, 4.528, -13.12], [2.084, 5.454, -13.023], [-2.12, 3.615, -13.041], [1.579, 2.732, -13.011], [-1.64, 6.37, -13.003], [-12.756, 9.178, -13.014], [-8.586, 10.998, -12.983], [-3.284, 8.428, -11.588], [-10.54, 9.659, -11.517], [-7.145, 7.583, -11.272], [-0.44, 1.789, -11.278], [0.42, 7.226, -11.287], [-6.654, 10.409, -11.22], [-2.268, 4.962, -10.836], [1.978, 4.1, -10.794], [-9.02, 12.636, -10.665], [-0.179, 4.553, -8.826], [-4.673, 9.283, -8.433], [-0.006, 7.249, -8.288], [-0.067, 1.867, -8.252], [-9.265, 7.289, -8.172], [-9.192, 11.306, -8.204], [-4.706, 6.63, -8.191], [-6.96, 11.635, -6.563], [-2.412, 6.965, -6.567], [-6.984, 6.971, -6.519], [2.42, 2.312, -6.635], [-2.36, 2.305, -6.576], [-11.598, 9.278, -4.92], [-2.32, 9.278, -4.92], [-6.959, 9.278, -4.92], [2.32, 4.639, -4.92], [-2.32, 4.639, -4.92], [-4.639, 9.278, -3.28], [0.0, 4.639, -3.28], [-4.639, 4.639, -3.28], [-9.278, 9.278, -3.28], [0.0, 0.0, -3.28], [-9.278, 6.959, -1.64], [0.0, 6.959, -1.64], [-4.639, 6.959, -1.64], [-9.278, 11.598, -1.64], [0.0, 2.32, -1.64], [-2.32, 6.959, 0.0], [2.32, 2.32, 0.0], [-2.32, 2.32, 0.0], [-6.959, 6.959, 0.0], [-6.959, 11.598, 0.0], [-2.32, 9.278, 1.64], [2.32, 4.639, 1.64], [-2.32, 4.639, 1.64], [-6.959, 9.278, 1.64], [-11.598, 9.278, 1.64], [0.0, 4.639, 3.28], [-9.278, 9.278, 3.28], [0.0, 0.0, 3.28], [-4.639, 4.639, 3.28], [-4.639, 9.278, 3.28], [0.0, 6.959, 4.92], [-9.278, 11.598, 4.92], [0.0, 2.32, 4.92], [-4.639, 6.959, 4.92], [-9.278, 6.959, 4.92], [2.315, 2.515, 6.497], [-6.954, 6.845, 6.578], [-6.94, 11.718, 6.546], [-2.33, 2.427, 6.496], [-2.34, 6.678, 6.674], [-11.344, 9.484, 8.104], [1.854, 4.785, 8.143], [-6.81, 9.327, 8.11], [-6.96, 4.469, 8.185], [-2.264, 4.391, 8.467], [-0.093, 0.34, 8.61], [-4.554, 9.192, 10.041], [-4.888, 3.688, 10.153], [-8.69, 9.869, 10.123], [-0.063, 5.03, 10.723], [-9.777, 12.57, 10.879], [-10.495, 7.314, 11.024], [-3.296, 6.417, 11.066], [-6.876, 6.868, 11.097], [-12.161, 10.382, 12.305], [-2.056, 1.874, 12.402], [-1.139, 6.926, 12.501], [-5.238, 5.095, 12.57], [2.07, 3.666, 12.541], [-8.002, 11.435, 12.521], [-8.923, 5.877, 12.583], [-4.854, 7.88, 12.594], [-8.524, 8.648, 12.571], [0.053, 2.3, 13.893], [-3.714, 3.265, 13.924], [-10.098, 10.501, 13.905], [-2.711, 8.769, 13.941], [0.32, 5.155, 13.863], [-6.447, 9.651, 13.935], [-3.21, 6.034, 13.938], [-9.599, 13.273, 13.898], [-10.537, 7.67, 13.93], [-6.885, 6.871, 13.986], [2.16, 3.186, 15.251], [-8.089, 11.571, 15.272], [-1.57, 4.093, 15.284], [-2.058, 1.348, 15.258], [-1.11, 6.889, 15.318], [-4.781, 7.802, 15.345], [-9.01, 5.964, 15.333], [-5.27, 5.041, 15.35], [-8.53, 8.738, 15.333], [-12.241, 9.703, 15.289], [-9.696, 13.411, 16.619], [-10.624, 7.809, 16.656], [0.52, 5.034, 16.637], [-3.186, 5.968, 16.691], [-6.908, 6.895, 16.698], [-10.148, 10.615, 16.641], [-6.44, 9.655, 16.665], [0.061, 2.256, 16.618], [-3.669, 3.185, 16.656], [-2.722, 8.751, 16.672], [-8.063, 11.519, 18.035], [-8.999, 5.962, 18.067], [2.148, 3.185, 18.024], [-1.569, 4.11, 18.054], [-5.28, 5.039, 18.085], [-8.541, 8.749, 18.057], [-4.83, 7.825, 18.081], [-12.245, 9.679, 18.028], [-2.032, 1.326, 18.018], [-1.108, 6.904, 18.074], [-10.139, 10.573, 19.432], [-6.45, 9.664, 19.458], [0.06, 2.27, 19.396], [-3.659, 3.19, 19.471], [-2.74, 8.747, 19.465], [-10.622, 7.812, 19.471], [-6.926, 6.89, 19.509], [-9.668, 13.383, 19.441], [0.518, 5.044, 19.453], [-3.201, 5.967, 19.503]]}}], "notes_on_the_results": {"notes": ["in cell 1 the two interfaces together are rich in the semiconductor's anions, as the search could choose among a face's endings and add atoms; a real contact with fewer to draw on could have another barrier", "the search could add or remove atoms at the chemical potentials given, as if from a reservoir, and the interface energy includes what that gained; had the two crystals been their only source, with pure elements left over, the same cells would give 2.18 J/m², or less if those elements reacted in turn", "the calculated gap is 0.2 to 0.4 eV narrower than the measured one"]}, "run_times": ["structure search with the learned potential PET-MAD, 3 runs (131 to 175 atoms): 1,299 to 1,398 s each on 16 vCPUs (AMD EPYC).", "r²SCAN relaxation in our DFT code (164 atoms): 224 s on 60 vCPUs (Intel Xeon).", "r²SCAN single point in our DFT code (164 atoms): 858 s on 60 vCPUs (Intel Xeon)."]}